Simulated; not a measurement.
{"formula": "VP2O7", "space_group": "P2_1", "property": "orbital make-up of the electronic states", "method": {"name": "r²SCAN+U (U = 1 eV on V), with Löwdin's projections of the states", "program": "our DFT code", "known_error": "In our tests on eleven compounds of Cr to Ni, VASP's U, which acts on other orbitals than our DFT code's, gave the d states 1 to 9 points more of the valence edge, in one made the lowest empty state another band's, and moved the d states' centre up by up to 0.4 eV and the anion's p down by up to 0.6 in the five where those were compared, while another choice of orbitals often changes a share by 10 to 60% of itself."}, "notes": ["Our DFT code projects the states on free atoms' orbitals, made orthogonal by Löwdin's method, and our own script averages over energy, so counts and shares are approximate.", "A shell's centre is the mean energy of the middle 80% of its filled states, over all its element's atoms, and its marks are the means around their 10% and 90% points. Its count includes its share of the bonds, so a formally empty shell has one too.", "What a shell has below the lowest energy that is counted, as in the 2s bands of N, O and F, is left out, so its count can be short.", "Energies are from the valence-band top, and states are counted down to −12 eV. A shell may have gaps between its marks, so its centre is a mean and needn't be a level. Weight in a distant band can pull a mark far out, and the centre too.", "The U lowers the filled states of the shell that it acts on and raises the empty ones, so these figures depend on its size.", "The shares of the highest filled and the lowest empty state are means over any states that are degenerate with them. Those within 0.3 eV can differ, since a flatter band nearby can outweigh that state.", "The rest of the states lies in shells that aren't named, such as most elements' outer s, or in no orbital, as between the atoms. Most metals' empty p shells aren't projected on, so their neighbours' counts and shares take in part of that weight.", "The remaining notes are on the crystal's structure and ground state.", "r²SCAN+U can choose the wrong magnetic order, or give one to a crystal that really has none.", "A U can give moments to a compound with one d electron that really has none, as it does the metal SrVO₃, and VO₂, whose ions really pair."], "caution": "The crystal's structure or ground state is in some doubt; see the notes after the results.", "structure": {"cell": {"a": 4.803, "b": 7.903, "c": 6.893, "beta": 106.02}, "sites": [["V", "2a", 0.2124, 0, 0.2264], ["P", "2a", 0.2332, 0.2688, 0.602], ["P", "2a", 0.3929, 0.682, 0.0094], ["O", "2a", 0.0301, 0.8249, 0.33], ["O", "2a", 0.1359, 0.1668, 0.411], ["O", "2a", 0.1563, 0.5507, 0.9631], ["O", "2a", 0.2797, 0.8603, 0.0146], ["O", "2a", 0.4108, 0.1389, 0.7687], ["O", "2a", 0.4114, 0.1722, 0.1315], ["O", "2a", 0.4252, 0.4191, 0.5905]], "relaxed_in": "r²SCAN+U (U = 1 eV on V)", "starting_structure": "a measured one from the Crystallography Open Database"}, "values": {"filled_shells": {"V 3d": {"electrons_per_atom": 2.9, "centre_eV": -3.72, "lower_mark_eV": -7.5, "upper_mark_eV": -0.2}, "P 3p": {"electrons_per_atom": 1.1, "centre_eV": -6.34, "lower_mark_eV": -9.5, "upper_mark_eV": -3.1}, "O 2p": {"electrons_per_atom": 5.0, "centre_eV": -3.96, "lower_mark_eV": -7.7, "upper_mark_eV": -1.6}}, "shares_within_0.3_eV_of_the_valence_band_top_percent": {"V 3d": 64, "O 2p": 32, "P 3p": 1, "the rest": 3}, "shares_within_0.3_eV_of_the_conduction_band_bottom_percent": {"V 3d": 78, "O 2p": 17, "P 3p": 2, "the rest": 3}, "shares_of_the_highest_filled_state_percent": {"V 3d": 60, "O 2p": 36, "P 3p": 1, "the rest": 3}, "shares_of_the_lowest_empty_state_percent": {"V 3d": 81, "O 2p": 13, "P 3p": 3, "the rest": 3}, "other_spins_edge_below_the_valence_band_top_eV": 1.09, "other_spins_edge_above_the_conduction_band_bottom_eV": 0.84, "top_and_bottom_have_opposite_spins": false}, "ground_state": {"method": "r²SCAN+U", "program": "our DFT code", "energy_above_hull_meV_per_atom": 0, "magnetic_order": "ferromagnetic", "kind_of_order_is_decided_in_this_method": false}, "notes_on_the_results": {"notes": ["The remaining notes are on the crystal's structure and ground state.", "The magnetic order is undecided, since the lowest states are too close to rank with confidence.", "The gap depends on the order: in r²SCAN+U and on the same k-points, another state, with opposed spins and no net moment, has a gap that is 0.26 eV wider.", "The electrons with a U may settle in several states, and this is the lowest that a search found in this cell."]}, "run_times": {"this_property": ["Our DFT code, r²SCAN+U single point with density of states (20 atoms, 96 k-points, 756-point k-mesh for the density of states, spin-polarised): 84 s on 16 vCPUs (AMD EPYC)."]}}